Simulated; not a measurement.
{"formula": "Sr2InGa4Al3", "space_group": "P-4m2", "property": "Bader charges", "method": {"name": "r²SCAN, with Bader's analysis of the density", "program": "our DFT code", "known_error": "In our tests on over 100 crystals, our DFT code's and VASP's mean charges of an element differed by 0.01 e in the median, and by about 0.3 e at most, in perchlorates, where our DFT code's match a calculation with all the electrons."}, "notes": ["Sites are numbered by element in the order of the structure's list, and are given only where an element's atoms differ by 0.05 e or more.", "A Bader charge is not an oxidation state: in a salt it's usually smaller, and in an alloy it also counts how the atoms share the space.", "Our own script averages the atoms' charges, and gives any maximum of the density on a bond between two like atoms of a non-metal or metalloid to those atoms.", "Electrons between the atoms, as in an electride, count as an atom's unless the density has a maximum there."], "values": {"mean_charges_e": {"Sr": 1.37, "In": -0.16, "Ga": -1.27, "Al": 0.83}, "charges_of_unlike_sites_e": {"Ga1": -1.22, "Ga2": -1.22, "Ga3": -1.31, "Al1": 0.57, "Al2": 0.97}, "mean_basin_volumes_Å3": {"Sr": 19.8, "In": 25.3, "Ga": 27.7, "Al": 15.4}}, "structure": {"cell": {"a": 4.499, "c": 10.946}, "sites": [["Sr", "2g", 0, 0.5, 0.2598], ["In", "1a", 0, 0, 0], ["Ga", "1c", 0.5, 0.5, 0.5], ["Ga", "1d", 0, 0, 0.5], ["Ga", "2g", 0, 0.5, 0.857], ["Al", "1b", 0.5, 0.5, 0], ["Al", "2g", 0, 0.5, 0.6252]], "relaxed_in": "r²SCAN", "starting_structure": "a calculated one from the Alexandria database"}, "ground_state": {"method": "r²SCAN", "program": "our DFT code", "energy_above_hull_meV_per_atom": 35, "magnetic_order": "none"}, "run_times": {"this_property": ["Our DFT code, r²SCAN single point with Bader charges (10 atoms, 384 k-points): 43 s on 4 vCPUs (AMD EPYC)."]}}